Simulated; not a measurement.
{"formula": "LiPbCrO4", "space_group": "Imma", "property": "band gap", "method": {"name": "HSE06, without phonons or spin–orbit coupling, but for the values that name the coupling", "program": "dft", "known_error": "In our tests on 44 magnetic insulators of 3d metals, HSE06 missed the measured gap, mostly an edge of absorption, by 0.7 eV on average, and was usually too wide."}, "notes": ["Whether the gap is direct is judged in the zone of the magnetic cell, which is twice as large as the crystal's primitive cell and folds its bands.", "That is with the moments along c, and is only an estimate, since a magnet's band edges may be other states in the two methods.", "The remaining notes are on the crystal's structure and ground state.", "r²SCAN+U can choose the wrong magnetic order, or give one to a crystal that really has none."], "values": {"band_gap_eV": 2.33, "gap_type": "indirect", "least_direct_gap_eV": 2.37, "band_gap_with_spin_orbit_eV": 2.34, "sizes_of_the_largest_moments_within_atomic_spheres_μB": {"Cr": 2.47}}, "structure": {"cell": {"a": 5.988, "b": 6.54, "c": 8.726}, "sites": [["Li", "4e", 0, 0.25, 0.6178], ["Pb", "4a", 0, 0, 0], ["Cr", "4c", 0.25, 0.25, 0.25], ["O", "8h", 0, 0.0436, 0.2461], ["O", "8i", 0.2448, 0.25, 0.02]], "relaxed_in": "r²SCAN+U (U = 1 eV on Cr)", "starting_structure": "a calculated one from the Alexandria database"}, "ground_state": {"method": "r²SCAN+U", "program": "dft", "energy_above_hull_meV_per_atom": 104, "band_gap_eV": 1.3, "band_gap_with_spin_orbit_eV": 1.31, "magnetic_order": "antiferromagnetic"}, "notes_on_the_results": {"notes": ["The gap with spin–orbit coupling is HSE06's, plus the 0.01 eV that the coupling adds to the gap in r²SCAN+U on this structure."]}, "run_times": {"this_property": ["HSE06 single point with band energies (28 atoms, 24 k-points, bands at 4 k-points, spin-polarised): 57 s on 16 vCPUs (Intel Xeon)."]}}